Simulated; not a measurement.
{"formula": "Cs3AlP2", "space_group": "P2_1/c", "property": "Bader charges", "method": {"name": "r²SCAN+rVV10, with Bader's analysis of the density", "program": "our DFT code", "known_error": "In our tests on over 100 crystals, our DFT code's and VASP's mean charges of an element differed by 0.01 e in the median, and by about 0.3 e at most, in perchlorates, where our DFT code's match a calculation with all the electrons."}, "notes": ["Sites are numbered by element in the order of the structure's list, and are given only where an element's atoms differ by 0.05 e or more.", "A Bader charge is not an oxidation state: in a salt it's usually smaller, and in an alloy it also counts how the atoms share the space.", "Our own script averages the atoms' charges, and gives any maximum of the density on a bond between two like atoms of a non-metal or metalloid to those atoms.", "The remaining notes are on the crystal's structure and ground state.", "The gap in r²SCAN+rVV10 is typically 20 to 30% too narrow, by our tests."], "caution": "The crystal's structure or ground state is in some doubt; see the notes after the results.", "structure": {"cell": {"a": 11.157, "b": 8.613, "c": 18.896, "beta": 99.35}, "sites": [["Cs", "4e", 0.0827, 0.0531, 0.2463], ["Cs", "4e", 0.1522, 0.5184, 0.968], ["Cs", "4e", 0.2659, 0.0808, 0.922], ["Cs", "4e", 0.2901, 0.1224, 0.6623], ["Cs", "4e", 0.3593, 0.737, 0.2887], ["Cs", "4e", 0.3783, 0.5639, 0.6134], ["Al", "4e", 0.0445, 0.6131, 0.5539], ["Al", "4e", 0.4647, 0.0528, 0.4274], ["P", "4e", 0.0511, 0.1576, 0.0639], ["P", "4e", 0.1063, 0.7102, 0.1391], ["P", "4e", 0.404, 0.1373, 0.3139], ["P", "4e", 0.4929, 0.7048, 0.9687]], "relaxed_in": "r²SCAN+rVV10", "starting_structure": "a measured one from the Crystallography Open Database"}, "values": {"mean_charges_e": {"Cs": 0.71, "Al": 1.96, "P": -2.05}, "charges_of_unlike_sites_e": {"P1": -2.12, "P2": -1.99, "P3": -1.99, "P4": -2.11}, "mean_basin_volumes_Å3": {"Cs": 39.9, "Al": 9.3, "P": 46.4}}, "ground_state": {"method": "r²SCAN+rVV10", "program": "our DFT code", "energy_above_hull_meV_per_atom": 1, "magnetic_order": "none"}, "notes_on_the_results": {"notes": ["The remaining notes are on the crystal's structure and ground state.", "Learned potentials relaxed some other structures of this formula and put them higher, and DFT didn't calculate them, so one may still be lower."]}, "run_times": {"this_property": ["Our DFT code, r²SCAN+rVV10 single point with Bader charges (48 atoms, 24 k-points): 57 s on 16 vCPUs (AMD EPYC)."]}}